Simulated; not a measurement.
{"formula": "Ho2Ni2Sn", "space_group": "P4/mbm", "property": "optical response and colour of a metal", "method": {"name": "r²SCAN", "program": "our DFT code", "known_error": "In our tests on 21 metals, its reflectance near 633 nm missed the measured one by 4 percentage points in the median, but by 19 to 28 in copper, TiN and AuAl₂, and in an earlier test by 38 in VN."}, "notes": ["The spectrum is that of independent particles, without local fields or spin–orbit coupling. The free electrons' damping isn't calculated, but taken as 0.1 eV. The transitions between bands are smeared by 0.1 eV, and their lifetimes, which would smooth peaks and dips, are left out.", "A reflectance is a flat surface's at normal incidence, and the colour is that of its mirror reflection in daylight. They and ε are means over polarisations. The film is free-standing and has that mean ε, and the sunlight is AM1.5G. The sphere is far smaller than the wavelength, and a value for a range is a mean over photon energy.", "The 4f electrons of Ho are held in the core, so every transition from or to them is missing.", "The lowest plasmon is taken as the first energy at which ε₁ rises through zero with an ε₂ under 2, or under 5 if that zero is sharp. The strongest peak of energy loss can lie far higher. Over 8 eV ε₁ often grazes zero, so the plasmon can be many eV wide, and another zero could have counted. Its energy hasn't been tested against measurement.", "The remaining notes are on the crystal's structure and ground state.", "A real form can lie above another if it is made at high pressure or temperature. DFT can also misrank two forms, as r²SCAN puts rutile above anatase, and hcp Co above bcc.", "Ho is calculated as trivalent, with its 4f electrons held in the core, so their moment and levels are left out. Its PAW file is pslibrary's, regenerated with an added f projector that was set by agreement with VASP.", "The ground state's values with spin–orbit coupling are our DFT code's without it, plus the changes that VASP finds in r²SCAN, since our DFT code can't add it with our PAW files that hold 4f electrons in the core."], "structure": {"cell": {"a": 7.281, "c": 3.624}, "sites": [["Ho", "4g", 0.1742, 0.6742, 0], ["Ni", "4h", 0.38, 0.88, 0.5], ["Sn", "2b", 0, 0, 0.5]], "relaxed_in": "r²SCAN", "starting_structure": "a calculated one from the Materials Project"}, "values": {"unscreened_plasma_energy_of_free_electrons_eV": 4.12, "least_unscreened_plasma_energy_over_polarisations_eV": 3.32, "polarisation_of_plasmon_and_onset": "along c", "lowest_plasmon_eV": 15.08, "interband_onset_eV": null, "reflectance_percent": {"450 nm": 53, "550 nm": 53, "633 nm": 57, "650 nm": 57}, "permittivity_at_633_nm": {"ε1": -2.6, "ε2": 20}, "interband_ε2": {"0.5 eV": 52, "0.75 eV": 59, "1 eV": 29, "1.25 eV": 26, "1.5 eV": 27, "2 eV": 19, "3 eV": 12, "5 eV": 7.1}, "plasmonic_quality_−ε1/ε2_at_633_nm": 0.13, "colour_CIELAB": {"L*": 78, "a*": 2, "b*": 2, "C*": 3}, "sunlight_absorbed_by_an_opaque_piece_percent": 40, "daylight_through_a_10_nm_film_percent": 25, "width_of_hyperbolic_range_eV": 0.0, "absorption_of_a_small_sphere_in_water_um2_per_um3": {"400 to 700 nm": 16, "700 to 1350 nm": 5.2}, "mean_interband_ε2_from_800_to_2500_nm": 38}, "ground_state": {"method": "r²SCAN", "program": "our DFT code", "energy_above_hull_meV_per_atom": 20, "magnetic_order_without_4f_moments": "none"}, "notes_on_the_results": {"notes": ["The free electrons' plasma energy is 4.12 eV (3.3 across c and 5.4 along c). The plasmon is given for light polarised along c, where the crystal conducts best. With the transitions between bands, the lowest plasmon lies at 15.08 eV, where that polarisation's ε₁ rises through zero and ε₂, with the free electrons' part, is 0.42.", "Up to 8 eV, the mean ε₂ of the transitions between bands has a local peak of 63 at 0.6 eV. For light polarised along c, the ε₂ of the transitions between bands is already over 1 at 0.3 eV, the lowest energy that is looked at, so no onset is given. A clear window, in which it stays under 1 just above the plasmon, is looked for only where the plasmon lies under 5 eV.", "At 633 nm, depending on the polarisation, it reflects 54% across c and 62% along c, a contrast of 7 points by the unrounded values.", "The absorption of a small sphere of it in water has no strong, clear peak between 0.5 and 5 eV, but rises to 78 μm² per μm³ by 5 eV. The sphere's plasmon needs ε₁ near −3.5 and a small ε₂.", "From 1.25 eV to 1.58 eV, ε₁ is negative for one polarisation and positive for another, and that is the widest of several such stretches. But to count as hyperbolic it has to be larger in size than ε₂ in both, and no such range is 0.05 eV wide. Within that stretch it comes nearest at 1.40 eV, where ε is 3.2 + 26i across c and −9.1 + 30i along c.", "The remaining notes are on the crystal's structure and ground state.", "The crystal lies 20 meV per atom above another structure of this formula, one built by analogy with a form of Ho₂Ni₂Pb, in space group Cmmm."]}, "run_times": {"this_property": ["Our DFT code, r²SCAN single point with independent-particle optics (10 atoms, 300 k-points, 96 empty bands): 33 min on 4 vCPUs (AMD EPYC)."]}}